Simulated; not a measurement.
{"formula": "CsRbAu2", "space_group": "Amm2", "property": "refractive index and optical absorption", "method": {"name": "r²SCAN by independent particles, moved to HSE06's gap, without excitons, local fields, phonons or spin–orbit coupling", "program": "dft", "known_error": "In our tests on 54 crystals with direct gaps over 1.2 eV, it missed the refractive index measured below the gap by 3% on average, while Abbe numbers were about a quarter too high, and absorption near the edge was often only half the measured."}, "notes": ["If p, d or f levels of Au form a band edge, spin–orbit coupling mixes them, which can brighten a weak or forbidden transition, though not one that parity forbids, and can shrink the spread between polarisations.", "Coordinates of k are in the reciprocal axes of the conventional cell.", "The remaining notes are on the crystal's structure and ground state.", "In an intermetallic compound, boride, carbide or silicide of a transition metal, the gap in r²SCAN can be too wide as well as too narrow."], "values": {"refractive_index_at_long_wavelengths": 3.05, "electronic_permittivity": 9.49, "refractive_index_at_589_nm": 2.83, "refractive_index_at_589_nm_by_polarisation": {"along a": 3.28, "along b": 2.67, "along c": 2.53}, "birefringence_at_long_wavelengths": 1.062, "birefringence_at_589_nm": 0.75, "abbe_number": null, "onset_of_direct_absorption_at_1_per_μm_eV": 0.39, "onset_above_band_gap_eV": 0.1, "onset_of_direct_absorption_at_10_per_μm_eV": 1.43, "direct_absorption_at_589_nm_per_μm": 25, "efficiency_of_an_ideal_solar_cell_0.5_μm_thick_by_direct_absorption_percent": 4.6}, "structure": {"cell": {"a": 4.937, "b": 4.934, "c": 12.546}, "sites": [["Cs", "2a", 0, 0, 0], ["Rb", "2b", 0.5, 0, 0.2812], ["Au", "2a", 0, 0, 0.7072], ["Au", "2b", 0.5, 0, 0.5826]], "relaxed_in": "r²SCAN", "starting_structure": "a calculated one from the Alexandria database"}, "ground_state": {"method": "r²SCAN", "program": "dft", "energy_above_hull_meV_per_atom": 6, "magnetic_order": "none"}, "notes_on_the_results": {"notes": ["Every transition is moved down by 0.04 eV, which makes the least direct gap 0.32 eV, as in HSE06. The band gap in HSE06 is 0.30 eV, and without phonons nothing is absorbed between the two.", "The transition across r²SCAN's least direct gap, at a point near k = (0, 0.46, 0), is weak: its Kane energy 2|p|²/m is 0.76 eV, as a mean over polarisations (0.00 along a, 0.01 along b and 2.3 along c). The first transition at that point whose mean Kane energy is 1 eV or more lies 1.53 eV higher.", "Some polarisation reaches 1 per μm at 0.33 eV, and at 0.95 eV all of them do, a spread of 0.62 eV. By axis, it is first reached at 0.95 eV along a, 0.87 eV along b and 0.33 eV along c.", "Up to 7 eV, the mean ε₂, smoothed by 0.1 eV, has peaks of 8.0 at 2.8 eV and 7.0 at 3.5 eV.", "Light of 589 nm lies above the direct gap, so the index there is the real part of a complex one, which we haven't tested and which can change fast with the wavelength. The mean index doesn't rise from 656 nm to 486, where it is 3.02 and 2.70, so it has no Abbe number.", "The mean indices, the absorption, its onsets and the efficiency are from n and k averaged over the three principal polarisations, whose permittivities are the eigenvalues of the complex tensor. The electronic permittivity is the mean of those eigenvalues in the static limit, and so needn't be the mean index squared. At 589 nm the three polarisations have indices of 2.53, 2.67 and 3.28, and coefficients 4πk/λ of 12, 16 and 48 per μm. Where the polarisations differ much, a real film or powder can be far from their mean, depending on its grains' size and orientation.", "Sunlight (AM1.5G) offers 69.0 mA/cm² above the band gap of 0.30 eV, of which a film 500 nm thick on a mirror, with no reflection at its front, absorbs 65.8. With only the radiative loss of a perfect absorber with that gap, a film's efficiency would be 4.6%.", "Spin–orbit coupling, which is left out, narrows the band gap by 0.07 eV, but hardly changes the least direct one.", "The onsets share the error of HSE06's gap. In our tests on 27 semiconductors to which it gave under 1 eV, HSE06 missed the measured gap by 0.2 eV on average."]}, "run_times": {"this_property": ["HSE06 single point with band energies (4 atoms, 162 k-points, bands at 3 k-points): 24 s on 16 vCPUs (AMD EPYC).", "r²SCAN single point with independent-particle optics (4 atoms, 200 k-points, 100-point k-mesh for the optics, 55 bands, k·p interpolation between the k-points): 23 s on 4 vCPUs (AMD EPYC).", "r²SCAN single point with independent-particle optics (4 atoms, 200 k-points, 1 k-point for the optics, 7 empty bands): 11 s on 4 vCPUs (AMD EPYC).", "Together these used 8.7 vCPU-minutes."]}}